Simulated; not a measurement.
{"formula": "VCoRhGe", "space_group": "I-4m2", "property": "magnetocrystalline anisotropy and orbital moments", "method": {"name": "r²SCAN with spin–orbit coupling, in the projected form, by second variation, summed by tetrahedra", "program": "dft", "known_error": "On 20 ferromagnetic metals in our tests, given their measured structures and orders, it had the measured easy direction for 16 and the anisotropy constant within a factor of two for 10, but another order can reverse its sign. r²SCAN has no unique form for spins that can tilt. On 60 random magnets with small cells, in the DFT code but with smearing, older PAW data and coarser k-meshes, the spin–orbit part in its multicollinear form, which we trust less, differed from the projected form's by a median of 21%, and had the other sign for 6. In the projected form, second variation came within 10% of self-consistent runs for 56 of the 58 of those that had both."}, "notes": ["The anisotropy field is 2K/M, the magnetic hardness is √(K/μ₀M²), and the bound on the energy product is for a coercivity as large as that field.", "The anisotropy is for 0 K, and includes the dipolar energy. We haven't tested the orbital moments against measurements.", "The remaining notes are on the crystal's structure and ground state.", "r²SCAN puts the magnetic metals Cr, Fe and Co too low in energy beside many of their compounds, so one that has been made can seem unstable, most of all where that element is among its competing phases.", "r²SCAN can give a metal moments that are too large, or that the real one lacks, and can choose the wrong order."], "structure": {"cell": {"a": 3.795, "c": 7.032}, "sites": [["V", "2a", 0, 0, 0], ["Co", "2c", 0, 0.5, 0.25], ["Rh", "2d", 0, 0.5, 0.75], ["Ge", "2b", 0, 0, 0.5]], "relaxed_in": "r²SCAN", "starting_structure": "a calculated one from the Alexandria database"}, "values": {"anisotropy_constant_MJ_per_m3": 0.26, "anisotropy_energy_meV_per_magnetic_atom": 0.084, "easy_axis": "c", "direction_is_clear_of_the_k_point_error": true, "anisotropy_field_T": 2.9, "magnetic_hardness_parameter": 2.47, "bound_on_the_energy_product_kJ_per_m3": 11, "spin_magnetisation_T": 0.23, "orbital_moments_μB": {"spins along c": {"V": 0.007, "Co": 0.035, "Rh": 0.005}, "spins along a": {"V": 0.006, "Co": 0.036, "Rh": 0.005}}}, "ground_state": {"method": "r²SCAN", "program": "dft", "energy_above_hull_meV_per_atom": 89, "magnetic_order": "ferromagnetic"}, "notes_on_the_results": {"notes": ["Spin–orbit coupling is added to the collinear state by second variation. In r²SCAN the spin moments within atomic spheres are V 0.21, Co 0.94, Rh −0.03 μB.", "The easy axis is c. Spins at right angles to it, along a, cost 0.084 meV per magnetic atom more, so K = 0.265 MJ/m³, to within about 0.026 from the k-points and how they are summed.", "In meV per magnetic atom, the energy along a less that along c is made of +0.090 from spin–orbit coupling in second variation with smearing, −0.007 from removing the smearing and +0.001 from the dipolar fields between the atoms (without a sample's shape). Half the change in each element's spin–orbit energy is V +0.006, Co +0.103, Rh −0.041, Ge +0.022. That splits what two elements cause together equally between them, and would add up to the first part if second order were exact.", "Orbital moments are means over a site's atoms, projected on orthogonalised (Löwdin) atomic orbitals, in second variation, and positive where parallel to the atom's spin.", "The dipolar part is summed over the spin density of the run without spin–orbit coupling. It leaves out each atom's field on itself, taking an atom to be all the points that lie nearest to it.", "In its projected form, r²SCAN sees the spin density only along the direction that is being tested, so a tilt of the spins away from that direction has no exchange field.", "The finest k-mesh has 6,912 points. The directions' energies are summed on it by tetrahedra, which have no smearing but converge more slowly with the k-mesh. The density, the spin and orbital moments and the elements' shares have a Gaussian smearing of 0.1 eV. The PAW data and the cutoff, of 561 eV, are the defaults of the DFT code."]}, "run_times": {"this_property": ["r²SCAN single point (4 atoms, 864 k-points, spin-polarised): 16 s on 4 vCPUs (Intel Xeon).", "NumPy and SciPy, dipolar sum over the spin density: 1 s on 4 vCPUs (Intel Xeon).", "r²SCAN single point with force-theorem magnetic anisotropy, continued from the converged state (4 atoms, 864 k-points, 6,912-point k-mesh for the non-self-consistent bands, spin-polarised): 1.8 min on 4 vCPUs (Intel Xeon).", "Together these used 8.3 vCPU-minutes."]}}